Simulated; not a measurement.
{"formula": "Rb3V2Cl9", "space_group": "P6_3/mmc", "property": "effective masses", "method": {"name": "r²SCAN+U+rVV10 without spin–orbit coupling or phonons, as the bare bands' conductivity masses, averaged over each edge's carriers at 300 K", "program": "The DFT code and BoltzTraP2 26.3.1"}, "notes": ["A carrier's mass is the harmonic mean over directions.", "The distance to the next band is the least at one k-point, among the states within 0.1 eV of the edge.", "A density-of-states mass is that of one band with both spins which would hold as many carriers.", "The moments are held in their order, which a real crystal may have lost at 300 K. Another order, even of nearly the same energy, can halve or double a heavy mass.", "These masses can depend strongly on the U, and with the same U two codes differed by a quarter in one of our tests. Real carriers in such a crystal may hop as small polarons, which are left out.", "The remaining notes are on the crystal's structure and ground state.", "In our tests on five chlorides and bromides, the gap in r²SCAN with a U was up to 1.5 eV too narrow.", "r²SCAN+U+rVV10 can choose the wrong magnetic order, or give one to a crystal that really has none."], "caution": "Some of these results are doubtful; see the notes after them.", "structure": {"cell": {"a": 6.968, "c": 17.472}, "sites": [["Rb", "2b", 0, 0, 0.25], ["Rb", "4f", "1/3", "2/3", 0.0755], ["V", "4f", "1/3", "2/3", 0.6564], ["Cl", "6h", 0.51, 0.02, 0.25], ["Cl", "12k", 0.1705, 0.341, 0.5883]], "relaxed_in": "r²SCAN+U+rVV10 (U = 1 eV on V)", "starting_structure": "a guess, made by putting other elements into another crystal's structure, and relaxing or resizing it with learned potentials"}, "values": {"electron_mass_mₑ": 2.2, "electron_masses_by_direction_mₑ": {"in the ab plane": 2.4, "along c": 1.9}, "electron_density_of_states_mass_mₑ": 1.2, "effective_density_of_conduction_states_at_300_K_per_cm3": 3.5e+19, "conduction_bottom_at": "Γ", "distance_to_the_next_conduction_band_of_its_spin_eV": 0.0, "distance_to_the_conduction_bottom_of_the_other_spin_eV": 1.08, "hole_mass_mₑ": 4.1, "hole_masses_by_direction_mₑ": {"in the ab plane": 4.3, "along c": 3.7}, "hole_density_of_states_mass_mₑ": 4.1, "effective_density_of_valence_states_at_300_K_per_cm3": 2.1e+20, "valence_top_at": "M", "distance_to_the_next_valence_band_of_its_spin_eV": 0.0, "distance_to_the_valence_top_of_the_other_spin_eV": 1.07}, "ground_state": {"method": "r²SCAN+U+rVV10", "program": "dft", "energy_above_hull_meV_per_atom": 0, "magnetic_order": "ferromagnetic", "kind_of_order_is_decided_in_this_method": false}, "notes_on_the_results": {"notes": ["The gap of these bands, 1.01 eV, is well under HSE06's, 2.34, but HSE06 can overstate the gaps of such compounds, so either may be the nearer.", "The remaining notes are on the crystal's structure and ground state.", "The magnetic order is undecided, since the lowest states are too close to rank with confidence.", "The gap depends on the order: in r²SCAN+U+rVV10 and on the same k-points, another state, with opposed spins and no net moment, has a gap that is 0.20 eV wider."], "on_the_method": {"known_error": "We have no test on magnets or on bands as narrow as its holes', whose masses depend strongly on the functional and the U, and whose real carriers often hop as small polarons."}}, "run_times": {"this_property": ["r²SCAN+U+rVV10 single point with band energies, 5 runs (28 atoms, 108 k-points, spin-polarised): from 55 s (bands at 14 k-points) to 4.5 min (bands at 320 k-points) on 16 vCPUs (Intel Xeon), summing to 11 min.", "BoltzTraP2, band interpolation and Boltzmann transport (28 atoms, 11 bands, 86 irreducible k-points): 3 s on 4 vCPUs (AMD EPYC).", "Together these used 2.9 vCPU-hours."]}}